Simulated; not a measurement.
{"formula": "Ba2AgCuS2F2", "space_group": "P-4m2", "property": "effective masses", "method": {"name": "r²SCAN without spin–orbit coupling or phonons, as the bare bands' conductivity masses, averaged over each edge's carriers at 300 K", "program": "The DFT code and BoltzTraP2 26.3.1", "known_error": "In our tests against HSE06 with spin–orbit coupling, r²SCAN's mean masses were 8% off for the electrons of 12 semiconductors and 13% off for the holes of nine, which were mostly too light."}, "notes": ["A carrier's mass is the harmonic mean over directions.", "The distance to the next band is the least at one k-point, among the states within 0.1 eV of the edge.", "Spin–orbit coupling splits a degenerate valence top, and can make the holes' density-of-states mass lighter.", "Values are capped at 50 mₑ. A heavier mass is only rough, and the interpolation's noise can make it far too light.", "The remaining notes are on the crystal's structure and ground state.", "r²SCAN puts Cu's and Ag's filled d levels too high, so such a compound's gap is typically 0.6 to 1.1 eV too narrow, and can close."], "values": {"electron_mass_mₑ": 0.43, "electron_masses_by_direction_mₑ": {"in the ab plane": 0.39, "along c": 0.54}, "electron_density_of_states_mass_mₑ": 0.41, "effective_density_of_conduction_states_at_300_K_per_cm3": 6.7e+18, "conduction_bottom_at": "Γ", "distance_to_the_next_conduction_band_eV": 0.58, "hole_mass_mₑ": 1.4, "hole_masses_by_direction_mₑ": {"in the ab plane": 0.93, "along c": "over 50"}, "hole_density_of_states_mass_mₑ": 4.2, "effective_density_of_valence_states_at_300_K_per_cm3": 2.2e+20, "valence_top_at": "Γ", "distance_to_the_next_valence_band_eV": 0.0}, "structure": {"cell": {"a": 4.184, "c": 9.2}, "sites": [["Ag", "1a", 0, 0, 0], ["Ba", "2g", 0, 0.5, 0.3279], ["Cu", "1b", 0.5, 0.5, 0], ["S", "2g", 0, 0.5, 0.8383], ["F", "1c", 0.5, 0.5, 0.5], ["F", "1d", 0, 0, 0.5]], "relaxed_in": "r²SCAN", "starting_structure": "a calculated one from the Open Quantum Materials Database"}, "ground_state": {"method": "r²SCAN", "program": "dft", "energy_above_hull_meV_per_atom": 32, "magnetic_order": "none"}, "notes_on_the_results": {"notes": ["Holes, whose edge lies at Γ: 0.93 mₑ in the ab plane and 180 along c, with a harmonic mean of 1.39. Their density-of-states mass, with all bands and valleys, is 4.20 mₑ. Two bands meet at the edge."]}, "run_times": {"this_property": ["r²SCAN single point with band energies, 5 runs (8 atoms, 64 k-points): from 9 s (bands at 1 k-point) to 25 s (bands at 174 k-points) on 4 vCPUs (AMD EPYC), summing to 82 s.", "r²SCAN single point with band energies, 2 runs (8 atoms, 64 k-points, bands at 320 k-points): 13 to 14 s each on 16 vCPUs (AMD EPYC).", "BoltzTraP2, band interpolation and Boltzmann transport (8 atoms, 3 bands, 422 irreducible k-points): 12 s on 4 vCPUs (AMD EPYC).", "Together these used 13 vCPU-minutes."]}}